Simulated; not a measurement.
{"formula": "Pu2Ni4GaSi3", "space_group": "P-4m2", "property": "electric field gradients and quadrupole couplings", "method": {"name": "r²SCAN", "program": "our DFT code", "known_error": "In our tests on 74 crystals, none a known magnet or with a U, 83 quadrupole couplings lay typically 10% from the measured ones, but small ones can be far off, and in four salts with nearly degenerate d orbitals Fe's Mössbauer splittings were mostly 1.6 to 3 times too large."}, "notes": ["The gradients are for atoms at rest. Vzz is the tensor's principal value of largest size. A coupling is the size of eQVzz/h, for the isotope's tabulated quadrupole moment Q (Stone, IAEA, INDC(NDS)-0833, 2021). A site's number counts its element's sites in the structure's order.", "Spin–orbit coupling is left out, which can move the gradients at and beside Pu. In our tests it moved some heavy elements' by next to nothing, and Bi's in Bi₂Se₃ by over half.", "The remaining notes are on the crystal's structure and ground state.", "A partly filled 5f shell has several states in r²SCAN, and a calculation can end in one that is up to 0.1 eV per atom above the lowest, with another gap and another ranking of the magnetic orders. In our tests, r²SCAN's volumes for metals with moments on plutonium ran from 6% too small to 10% too large.", "The ground state's moments on plutonium are the spins alone, without the orbital moments that spin–orbit coupling brings. The real moments on plutonium, and their order, may be quite different, and in many such metals they vanish.", "DFT can miss strong correlation in the 5f bands of plutonium, so the real states at the Fermi level may be quite different.", "r²SCAN can give a metal moments that are too large, or that the real one lacks, and can choose the wrong order."], "caution": "Some of these results are doubtful; see the notes after them.", "values": {"sites": {"Pu": {"Vzz_1e21_V_per_m2": null}, "Ni1": {"Vzz_1e21_V_per_m2": -0.83, "asymmetry": 0.44, "isotope": "61Ni", "quadrupole_coupling_size_MHz": 3.25, "highest_NQR_line_MHz": 1.68}, "Ni2": {"Vzz_1e21_V_per_m2": -0.52, "asymmetry": 0.47, "isotope": "61Ni", "quadrupole_coupling_size_MHz": 2.05, "highest_NQR_line_MHz": 1.06}, "Ni3": {"Vzz_1e21_V_per_m2": 0.68, "asymmetry": 0.14, "isotope": "61Ni", "quadrupole_coupling_size_MHz": 2.67, "highest_NQR_line_MHz": 1.34}, "Ga": {"Vzz_1e21_V_per_m2": -5.06, "asymmetry": 0.08, "Vzz_axis": "along c", "isotope": "69Ga", "quadrupole_coupling_size_MHz": 20.9, "highest_NQR_line_MHz": 10.5}, "Si1": {"Vzz_1e21_V_per_m2": -2.35, "asymmetry": 0.0}, "Si2": {"Vzz_1e21_V_per_m2": 0.45, "asymmetry": 0.23}}}, "structure": {"cell": {"a": 3.998, "c": 9.498}, "sites": [["Pu", "2g", 0, 0.5, 0.2461], ["Ni", "1a", 0, 0, 0], ["Ni", "1b", 0.5, 0.5, 0], ["Ni", "2g", 0, 0.5, 0.6324], ["Ga", "1c", 0.5, 0.5, 0.5], ["Si", "1d", 0, 0, 0.5], ["Si", "2g", 0, 0.5, 0.873]], "relaxed_in": "r²SCAN", "starting_structure": "a calculated one from the Alexandria database"}, "ground_state": {"method": "r²SCAN", "program": "our DFT code", "energy_above_hull_meV_per_atom": 0, "magnetic_order": "antiferromagnetic"}, "notes_on_the_results": {"notes": ["In 10²¹ V/m², Vzz comes out as +20.5 (asymmetry 0.15) at Pu. That isn't given as a value, since the f shell may be partly filled, and this calculation can't be relied on for which of its orbitals are filled.", "By Löwdin's projections, Ga's p orbital along the axis of Vzz holds 0.86 electrons, and the two across it 0.74 each on average. These counts move charge from anions to cations, so they compare only between sites with like neighbours, and to about 0.03 electron. In our tests an imbalance of under 0.2 electron followed the gradient poorly.", "The gradient at Ni1, Ni2 and Ni3 is less sure than the known error says. In our repeats of gradients over 0.3 × 10²¹ V/m² that passed our other checks, our DFT code's and VASP's sizes differed by over a quarter at 17 of 48 sites of Ni and 12 of 44 of Ir, against 4% of all others.", "At Ni1, Ni2, Ni3, Si1 and Si2, a coarser mesh of k-points may change the gradient by up to a quarter, or by 0.04 × 10²¹ V/m² where it is small.", "The gradients are those of the magnetic state, whose order, uneven filling of the orbitals or slight distortion can give a site a gradient or an asymmetry that the structure's symmetry forbids. Where it makes a site's atoms differ, the largest is given. Vzz runs from +0.43 to +0.68 at Ni3 and from +0.42 to +0.45 at Si2. An NQR line leaves out the hyperfine field of that order, which would split it.", "The remaining notes are on the crystal's structure and ground state.", "In its magnetic order, a distortion strains the crystal by up to 0.3% and shifts atoms by up to 0.04 Å, which is averaged out in the structure that is given."]}, "run_times": {"this_property": ["Our DFT code, r²SCAN single point with electric field gradients, 2 runs (20 atoms, spin-polarised): 2.5 min (300 k-points) and 4.7 min (600 k-points) on 16 vCPUs (AMD EPYC).", "Our DFT code, r²SCAN single point (20 atoms, 300 k-points, spin-polarised): 2.1 min on 16 vCPUs (AMD EPYC).", "Together these used 2.5 vCPU-hours."]}}